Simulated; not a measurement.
{"material": "I4/mmm Pt₂Si(101) on P4₂/mnm TaO₂(110)", "family": "joints between two conductors", "design": {"substrate": "TaO2", "film": "Pt2Si", "fit": 1}, "method": "One abrupt interface between two stoichiometric slabs in vacuum, at 0 K, with the film strained to the substrate. Indices are on the axes of each space group's standard setting. Each crystal was relaxed beforehand in r²SCAN+rVV10 in VASP. The learned potential PET-MAD ranked its faces and endings, and with D3 chose the arrangement, and but for magnetic metals and some other magnets set the film's thinning and inner displacements and each slab's far face, which DFT holds as they are. r²SCAN+rVV10 in our DFT code (PAW, 480 eV, dipole correction) relaxed up to 6 Å on each side of the interface, and the same atoms of each slab alone, for up to three pairs of endings. The values are those of the pair with the highest work of separation less the cost of its two cuts, which is the potential's less what the bare slabs gain in DFT.", "check_against_measurements": {"summary": "The works were compared with published values for 30 pairs. The 6 pairs of solid elements, whose values rest on estimated surface energies, were 0.27 J/m² off (root mean square), but the 24 of a metal on a carbide, nitride or boride, mostly measured as liquid drops and then raised by 28% (the median by which the solid metals' calculated surface energies exceed their liquids' measured surface tensions), were 1.3 J/m² too high on average, and their differences hardly beat predicting none (1.15 against 1.26 J/m²). The work functions of 41 faces, nearly all of elements, were 0.31 eV off, and 0.11 eV too low on average. Works between other compounds, and the distance, are unchecked. About a fifth of the library was added after this comparison: most of its magnets, ordered alloys and semimetals, every crystal of over 24 atoms, and those with Pr, Nd or a noble gas.", "properties": {"work of separation": {"bar": "missed, with an error in a change of 1.18 J/m², against a bar of 0.45 and 1.44 for predicting no change", "least_change_taken_as_resolved": "1.45 J/m²"}, "contact potential": {"bar": "missed, with an error in a change of 0.41 eV, against a bar of 0.30 and 0.82 for predicting no change", "least_change_taken_as_resolved": "0.45 eV"}}}, "warnings": ["Nothing tests how far the two crystals would react in time, or whether this interface could be grown. Other faces, endings or oxygen contents can give very different values."], "substrate": {"formula": "TaO2", "space_group": "P4_2/mnm", "lattice_lengths_A": [4.948, 4.948, 2.853], "face": "(110)", "cells_in_the_ending": 1, "outer_planes_before_relaxing": "O, Ta₂O₂ at 1.5 Å", "on_the_relaxed_bare_face": "each element's outermost atom lies at a depth of 0.0 Å for O and 1.2 Å for Ta", "bare_work_function_eV": 3.68}, "film": {"formula": "Pt2Si", "space_group": "I4/mmm", "lattice_lengths_A": [3.938, 3.938, 5.954], "face": "(101)", "cells_in_the_ending": 1, "outer_planes_before_relaxing": "Pt, Si at 0.8 Å, Pt at 1.6 Å", "on_the_relaxed_bare_face": "each element's outermost atom lies at a depth of 0.0 Å for Pt and 0.7 Å for Si", "note": "The lattice lengths are the unstrained crystal's, and the bare levels the strained film's.", "bare_work_function_eV": 4.86}, "fit": "6 cells of Pt₂Si(101) on 4 of TaO₂(110), with [10-1] along [1-10], in 79.9 Å² and 168 atoms; the film is strained by −2.0% and −3.4% in the plane and +3.5% along its normal", "values": {"work_of_separation_J_per_m2": 1.55, "shortest_distance_across_A": 2.17, "contact_potential_eV": 1.18}, "standard_errors": {}, "definitions": {"work_of_separation_J_per_m2": "The energy to part the interface into two relaxed slabs, with the film still strained.", "shortest_distance_across_A": "The shortest distance between an atom of the substrate and one of the film.", "contact_potential_eV": "The film's work function less the substrate's, on the bare faces that join."}, "search": ["the learned potential PET-MAD, with D3's dispersion, relaxed 32 placings, and has a work of separation of 1.63 J/m² for this one", "TaO₂ ends, before relaxing and in one cell of its face, in O, Ta₂O₂ at 1.5 Å", "Pt₂Si ends, before relaxing and in one cell of its face, in Pt, Si at 0.8 Å, Pt at 1.6 Å"], "other_endings": [], "bonding": "shortest distance across 2.17 Å (Pt–O, the film's atom first); contacts within 1.17 times their covalent radii and 0.7 Å of both atoms' shortest: Pt–O 2.5 per nm² at 2.17–2.35 Å, Pt–Ta 7.5 per nm² at 2.47–3.21 Å", "structure": {"cell_A": [[0.0, 6.998, 0.0], [-11.414, 0.0, 0.0], [0.0, 0.0, 40.32]], "symbols": "O Ta Ta O O O O Ta Ta O O O O Ta Ta O O O O Ta Ta O O O O Ta Ta O O O O Ta Ta O O O O Ta Ta O O O O Ta Ta O O O O Ta Ta O O O O Ta Ta O O O O Ta Ta O O O O Ta Ta O O O O Ta Ta O O O O Ta Ta O O O O Ta Ta O O O O Ta Ta O O O Pt Si Pt Pt Si Pt Pt Si Pt Pt Si Pt Pt Si Pt Pt Si Pt Pt Si Pt Pt Si Pt Pt Si Pt Pt Si Pt Pt Si Pt Pt Si Pt Pt Si Pt Pt Si Pt Pt Si Pt Pt Si Pt Pt Si Pt Pt Si Pt Pt Si Pt Pt Si Pt Pt Si Pt Pt Si Pt Pt Si Pt Pt Si Pt", "substrate_atoms": 96, "positions_from_the_learned_potential_A": [[-8.56, 0.0, 6.86], [-8.55, 3.49, 8.43], [-7.13, 6.99, 8.11], [-7.13, 2.08, 7.99], [-7.13, 4.9, 7.98], [-8.56, 6.99, 9.6], [-8.56, 3.5, 10.28], [-8.56, 7.0, 11.74], [-7.13, 3.5, 11.82], [-7.13, 5.49, 11.69], [-7.14, 1.5, 11.68], [-8.56, 3.5, 13.27], [-8.56, 0.0, 13.77], [-8.5, 3.5, 15.25], [-6.96, 0.0, 15.33], [-7.17, 1.96, 15.22], [-7.18, 5.05, 15.22], [-8.58, 0.01, 16.6], [-8.66, 3.48, 17.24], [-8.41, 6.98, 18.97], [-7.04, 3.5, 18.59], [-7.15, 5.5, 18.51], [-7.14, 1.5, 18.58], [-8.51, 3.49, 19.93], [-5.7, 0.0, 6.86], [-5.7, 3.49, 8.43], [-4.27, 6.99, 8.11], [-4.27, 2.08, 7.99], [-4.27, 4.9, 7.98], [-5.7, 6.99, 9.6], [-5.71, 3.5, 10.28], [-5.71, 7.0, 11.74], [-4.28, 3.5, 11.82], [-4.28, 5.49, 11.69], [-4.28, 1.5, 11.68], [-5.71, 3.5, 13.27], [-5.71, 0.0, 13.77], [-5.82, 3.51, 15.22], [-4.3, 0.0, 15.34], [-4.29, 2.04, 15.23], [-4.29, 4.97, 15.24], [-5.7, 0.01, 16.87], [-5.61, 3.49, 17.14], [-5.71, 6.99, 18.98], [-4.37, 3.5, 18.68], [-4.28, 5.49, 18.6], [-4.3, 1.51, 18.67], [-5.76, 3.62, 20.04], [-2.85, 0.0, 6.86], [-2.84, 3.49, 8.43], [-1.42, 6.99, 8.11], [-1.42, 2.08, 7.99], [-1.42, 4.9, 7.98], [-2.85, 6.99, 9.6], [-2.85, 3.5, 10.28], [-2.85, 7.0, 11.74], [-1.42, 3.5, 11.82], [-1.43, 5.49, 11.69], [-1.43, 1.5, 11.68], [-2.85, 3.5, 13.27], [-2.85, 0.0, 13.77], [-2.79, 3.5, 15.26], [-1.6, 0.0, 15.33], [-1.41, 1.96, 15.23], [-1.42, 5.04, 15.24], [-2.86, 0.01, 16.84], [-2.81, 3.48, 17.26], [-3.0, 6.99, 18.99], [-1.49, 3.5, 18.75], [-1.41, 5.58, 18.81], [-1.42, 1.38, 18.82], [-2.86, 3.48, 19.99], [-11.41, 0.0, 6.86], [-11.4, 3.49, 8.43], [-9.98, 6.99, 8.11], [-9.98, 2.08, 7.99], [-9.98, 4.9, 7.98], [-11.41, 6.99, 9.6], [-0.0, 3.5, 10.28], [-0.0, 7.0, 11.74], [-9.99, 3.5, 11.82], [-9.99, 5.49, 11.69], [-9.99, 1.5, 11.68], [0.0, 3.5, 13.27], [0.0, 0.0, 13.77], [-0.1, 3.5, 15.28], [-9.98, 0.0, 15.29], [-10.0, 2.04, 15.22], [-10.0, 4.96, 15.22], [-11.41, 0.0, 16.54], [-0.01, 3.49, 17.3], [-11.41, 6.99, 19.23], [-9.93, 3.5, 18.75], [-9.99, 5.59, 18.8], [-9.98, 1.37, 18.8], [-11.41, 3.44, 19.92], [-1.94, 6.02, 33.46], [-3.84, 4.83, 32.83], [-3.84, 0.18, 31.87], [-3.83, 4.86, 30.26], [-3.83, 0.15, 29.39], [-1.93, 5.94, 28.54], [-3.83, 0.03, 26.88], [-1.94, 5.83, 26.02], [-3.85, 4.62, 25.12], [-1.96, 5.93, 23.53], [-0.02, 4.72, 22.64], [-3.76, 6.93, 21.5], [-3.84, 2.52, 33.46], [-5.74, 1.33, 32.83], [-5.74, 3.68, 31.87], [-5.74, 1.36, 30.26], [-5.74, 3.64, 29.39], [-3.83, 2.44, 28.54], [-5.74, 3.53, 26.88], [-3.84, 2.33, 26.0], [-5.73, 1.1, 25.24], [-3.91, 2.12, 23.54], [-1.95, 1.16, 22.52], [-5.75, 3.47, 22.12], [-5.74, 6.02, 33.46], [-7.64, 4.83, 32.83], [-7.64, 0.18, 31.87], [-7.64, 4.86, 30.26], [-7.64, 0.15, 29.39], [-5.74, 5.94, 28.54], [-7.64, 0.03, 26.88], [-5.75, 5.82, 26.02], [-7.63, 4.6, 25.1], [-5.74, 5.99, 23.49], [-3.87, 4.76, 22.63], [-7.69, 6.95, 21.44], [-7.64, 2.52, 33.46], [-9.54, 1.33, 32.83], [-9.54, 3.68, 31.87], [-9.54, 1.36, 30.26], [-9.54, 3.64, 29.39], [-7.64, 2.44, 28.54], [-9.54, 3.53, 26.88], [-7.64, 2.33, 25.99], [-9.54, 1.12, 25.19], [-7.56, 2.08, 23.53], [-5.72, 1.08, 22.21], [-9.49, 3.5, 22.27], [-9.54, 6.02, 33.46], [-0.03, 4.83, 32.83], [-0.03, 0.18, 31.87], [-0.03, 4.86, 30.26], [-0.03, 0.15, 29.39], [-9.54, 5.94, 28.54], [-0.03, 0.03, 26.88], [-9.52, 5.83, 26.01], [-0.03, 4.65, 25.14], [-9.51, 5.95, 23.51], [-7.6, 4.8, 22.58], [-0.04, 6.98, 21.69], [-0.03, 2.52, 33.46], [-1.93, 1.33, 32.83], [-1.93, 3.68, 31.87], [-1.93, 1.36, 30.26], [-1.93, 3.64, 29.39], [-0.03, 2.44, 28.54], [-1.93, 3.53, 26.88], [-0.03, 2.33, 26.01], [-1.94, 1.13, 25.19], [-0.03, 2.22, 23.57], [-9.53, 1.15, 22.47], [-1.97, 3.5, 22.23]], "relaxed_positions_A": [[-8.56, 0.0, 6.86], [-8.55, 3.49, 8.43], [-7.13, 6.99, 8.11], [-7.13, 2.08, 7.99], [-7.13, 4.9, 7.98], [-8.56, 6.99, 9.6], [-8.56, 3.5, 10.28], [-8.56, 7.0, 11.74], [-7.13, 3.5, 11.82], [-7.13, 5.49, 11.69], [-7.14, 1.5, 11.68], [-8.56, 3.5, 13.27], [-8.56, 0.0, 13.77], [-8.48, 3.49, 15.31], [-6.97, -0.01, 15.3], [-7.22, 1.9, 15.15], [-7.22, 5.08, 15.15], [-8.59, -0.02, 16.61], [-8.91, 3.56, 17.28], [-8.35, 7.0, 18.91], [-7.14, 3.49, 18.17], [-7.15, 5.47, 18.42], [-7.13, 1.52, 18.42], [-8.31, 3.44, 19.8], [-5.7, 0.0, 6.86], [-5.7, 3.49, 8.43], [-4.27, 6.99, 8.11], [-4.27, 2.08, 7.99], [-4.27, 4.9, 7.98], [-5.7, 6.99, 9.6], [-5.71, 3.5, 10.28], [-5.71, 7.0, 11.74], [-4.28, 3.5, 11.82], [-4.28, 5.49, 11.69], [-4.28, 1.5, 11.68], [-5.71, 3.5, 13.27], [-5.71, 0.0, 13.77], [-5.87, 3.49, 15.26], [-4.33, -0.01, 15.29], [-4.26, 2.02, 15.23], [-4.26, 4.96, 15.23], [-5.68, -0.01, 16.84], [-5.41, 3.51, 17.16], [-5.74, 6.99, 18.91], [-4.3, 3.5, 18.75], [-4.25, 5.49, 18.64], [-4.31, 1.53, 18.61], [-5.85, 3.55, 19.75], [-2.85, 0.0, 6.86], [-2.84, 3.49, 8.43], [-1.42, 6.99, 8.11], [-1.42, 2.08, 7.99], [-1.42, 4.9, 7.98], [-2.85, 6.99, 9.6], [-2.85, 3.5, 10.28], [-2.85, 7.0, 11.74], [-1.42, 3.5, 11.82], [-1.43, 5.49, 11.69], [-1.43, 1.5, 11.68], [-2.85, 3.5, 13.27], [-2.85, 0.0, 13.77], [-2.8, 3.49, 15.26], [-1.57, -0.0, 15.32], [-1.42, 1.96, 15.11], [-1.43, 5.03, 15.1], [-2.85, -0.02, 16.78], [-2.78, 3.49, 17.27], [-3.06, 7.06, 19.02], [-1.43, 3.8, 18.66], [-1.41, 5.71, 18.87], [-1.47, 1.31, 18.83], [-2.8, 3.46, 19.94], [-11.41, 0.0, 6.86], [-11.4, 3.49, 8.43], [-9.98, 6.99, 8.11], [-9.98, 2.08, 7.99], [-9.98, 4.9, 7.98], [-11.41, 6.99, 9.6], [-0.0, 3.5, 10.28], [-0.0, 7.0, 11.74], [-9.99, 3.5, 11.82], [-9.99, 5.49, 11.69], [-9.99, 1.5, 11.68], [0.0, 3.5, 13.27], [0.0, 0.0, 13.77], [-0.08, 3.49, 15.29], [-9.95, -0.01, 15.25], [-10.03, 2.02, 15.22], [-10.03, 4.98, 15.2], [-11.43, -0.01, 16.5], [-0.02, 3.56, 17.32], [-11.38, 7.16, 19.27], [-9.93, 3.59, 18.98], [-10.01, 5.64, 18.93], [-9.93, 1.4, 18.85], [-11.54, 3.31, 19.92], [-1.97, 6.14, 33.44], [-3.87, 4.95, 32.82], [-3.87, 0.3, 31.85], [-3.87, 4.98, 30.24], [-3.87, 0.27, 29.38], [-1.96, 6.06, 28.52], [-3.87, 0.15, 26.86], [-1.97, 5.95, 25.99], [-3.88, 4.74, 25.13], [-2.0, 6.01, 23.48], [-0.05, 4.81, 22.61], [-3.82, 6.97, 21.48], [-3.87, 2.64, 33.44], [-5.77, 1.45, 32.82], [-5.77, 3.8, 31.85], [-5.77, 1.48, 30.24], [-5.77, 3.76, 29.38], [-3.87, 2.56, 28.52], [-5.77, 3.65, 26.86], [-3.88, 2.44, 25.99], [-5.78, 1.2, 25.17], [-3.96, 2.3, 23.51], [-2.03, 1.24, 22.49], [-5.77, 3.53, 21.92], [-5.77, 6.14, 33.44], [-7.67, 4.95, 32.82], [-7.67, 0.3, 31.85], [-7.67, 4.98, 30.24], [-7.67, 0.27, 29.38], [-5.77, 6.06, 28.52], [-7.67, 0.15, 26.86], [-5.78, 5.93, 26.0], [-7.66, 4.73, 25.11], [-5.78, 6.02, 23.44], [-3.92, 4.76, 22.66], [-7.68, 6.97, 21.4], [-7.67, 2.64, 33.44], [-9.58, 1.45, 32.82], [-9.58, 3.8, 31.85], [-9.57, 1.48, 30.24], [-9.57, 3.76, 29.38], [-7.67, 2.56, 28.52], [-9.57, 3.65, 26.86], [-7.67, 2.44, 25.98], [-9.56, 1.23, 25.12], [-7.61, 2.28, 23.48], [-5.77, 1.16, 22.26], [-9.57, 3.58, 22.02], [-9.58, 6.14, 33.44], [-0.06, 4.95, 32.82], [-0.06, 0.3, 31.85], [-0.06, 4.98, 30.24], [-0.06, 0.27, 29.38], [-9.57, 6.06, 28.52], [-0.06, 0.15, 26.86], [-9.55, 5.95, 25.98], [-0.05, 4.78, 25.11], [-9.51, 6.0, 23.44], [-7.63, 4.75, 22.63], [-0.07, 7.11, 21.74], [-0.07, 2.64, 33.44], [-1.97, 1.45, 32.82], [-1.97, 3.8, 31.85], [-1.97, 1.48, 30.24], [-1.97, 3.76, 29.38], [-0.06, 2.56, 28.52], [-1.96, 3.65, 26.86], [-0.05, 2.45, 25.98], [-1.98, 1.25, 25.13], [-0.04, 2.36, 23.53], [-9.5, 1.23, 22.42], [-1.98, 3.59, 22.13]], "largest_force_eV_per_A": 0.05}, "run_times": ["structure search with the learned potential PET-MAD and D3 (168 atoms): 267 s on 16 vCPUs (AMD EPYC).", "r²SCAN+rVV10 relaxation of a slab in our DFT code, 3 runs (72 to 168 atoms): 75 to 1,312 s each on 16 vCPUs (Intel Xeon).", "r²SCAN+rVV10 single point of a slab in our DFT code (168 atoms): 515 s on 60 vCPUs (Intel Xeon).", "r²SCAN+rVV10 single point of a slab in our DFT code, 2 runs (72 to 96 atoms): 107 to 128 s each on 16 vCPUs (Intel Xeon)."]}